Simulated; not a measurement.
{"formula": "Hf3Zn2Ga2", "space_group": "Immm", "property": "relaxed structure and formation energy", "method": {"name": "r²SCAN", "program": "dft", "known_error": "On alloys and other crystals with few anions or none in our tests, it missed measured formation enthalpies by 0.05 eV per atom and volumes by 1.5% on average. Its competing phases and elements may have used any of our builds. Put on one zero, their energies agreed within 0.13 meV per atom in nine of ten, but about one magnetic run in fifty ended in another state."}, "notes": ["A learned potential took the relaxation's first steps, and DFT finished it. No distortion of lower symmetry was looked for, except any that an order of spins or orbitals brings, so the crystal may be unstable against one.", "The values with spin–orbit coupling rest on a further run, with no atom moved. All the others leave it out.", "The hull is built from a list of measured and predicted phases of these elements, in the same method. Most of those were relaxed by a learned potential and then loosely by DFT, which in a few left the potential's cell as it was.", "In our tests the cohesive energies of 22 transition metals missed by 0.4 eV per atom on average, and a compound carries its elements' errors in proportion.", "The states at the Fermi level are averaged over about 0.1 eV.", "A label such as Hf1 counts that element's sites, in the structure's order.", "The formation energy is relative to hcp Hf, hcp Zn and α-Ga.", "Our list of phases has no other structure of this formula, so none was compared."], "structure": {"cell": {"a": 3.27, "b": 4.133, "c": 18.115}, "sites": [["Hf", "2a", 0, 0, 0], ["Hf", "4j", 0.5, 0, 0.2998], ["Zn", "4i", 0, 0, 0.4339], ["Ga", "4j", 0.5, 0, 0.1412]], "relaxed_in": "r²SCAN", "before_relaxation": {"source": "a calculated one from the Alexandria database", "space_group": "Immm", "cell": {"a": 3.235, "b": 4.201, "c": 18.404}, "sites": [["Hf", "2a", 0, 0, 0], ["Hf", "4j", 0.5, 0, 0.2984], ["Zn", "4i", 0, 0, 0.4337], ["Ga", "4j", 0.5, 0, 0.1412]]}}, "values": {"formation_energy_eV_per_atom": -0.433, "energy_above_hull_meV_per_atom": 36, "cohesive_energy_eV_per_atom": 4.39, "band_gap_eV": 0.0, "states_at_fermi_level_per_eV_per_atom": 0.5, "unenhanced_sommerfeld_coefficient_mJ_per_K2_per_mol_of_atoms": 1.17, "density_g_per_cm3": 10.93, "volume_Å3_per_atom": 17.49, "magnetic_order": "none", "formation_energy_with_spin_orbit_eV_per_atom": -0.432, "band_gap_with_spin_orbit_eV": 0.0, "states_at_fermi_level_with_spin_orbit_per_eV_per_atom": 0.5, "dimensions_of_bonding": 3, "is_polar": false, "nearest_neighbours_Å": {"Zn–Zn": 2.39, "Zn–Ga": 2.47, "Hf–Ga": 2.84, "Hf–Zn": 2.89}, "neighbours": {"Hf1": "8 Zn at 2.89 Å, 4 Ga at 3.04 Å and 2 Hf at 3.27 Å", "Hf2": "5 Ga (4 at 2.84 and 1 at 2.87 Å), 2 Zn at 2.93 Å and 6 Hf (4 at 3.19 and 2 at 3.27 Å)", "Zn": "1 Zn at 2.39 Å, 2 Ga at 2.47 Å and 6 Hf (4 at 2.89 and 2 at 2.93 Å)", "Ga": "2 Zn at 2.47 Å (113° apart) and 7 Hf (4 at 2.84, 1 at 2.87 and 2 at 3.04 Å)"}, "shortest_distances_of_other_pairs_Å": {"Ga–Ga": 3.27}, "lowest_mixture_of_other_formulas": [{"formula": "HfGa", "space_group": "I4_1/amd", "share_of_atoms": 0.571, "formation_energy_eV_per_atom": -0.604, "structure_is_by_analogy": true}, {"formula": "HfZn2", "space_group": "Fd-3m", "share_of_atoms": 0.429, "formation_energy_eV_per_atom": -0.288, "structure_is_from": "the Materials Project"}], "energy_above_that_mixture_meV_per_atom": 36}, "notes_on_the_results": {"notes": ["The HfGa in the mixture lies 29 meV per atom below a measured form, which is in space group Pbcm (COD 1522450).", "No lower state came from starting with parallel or opposed spins."]}, "run_times": {"relaxation_and_ground_state": ["The learned potential PET-MAD, first guess at the structure, which DFT may not use (7 atoms): 15 s on 4 vCPUs (AMD EPYC).", "r²SCAN single point, 10 runs (7 atoms): from 11 s (288 k-points, light settings) to 26 s (336 k-points, spin-polarised, light settings) on 4 vCPUs (AMD EPYC), summing to 3.1 min.", "r²SCAN single point, 3 runs (14 atoms, spin-polarised, light settings): from 12 s (168 k-points) to 19 s (144 k-points) on 16 vCPUs (AMD EPYC), summing to 44 s.", "r²SCAN relaxation (7 atoms, 288 k-points, 5 steps): 26 s on 4 vCPUs (AMD EPYC).", "r²SCAN relaxation (7 atoms, 720 k-points, 5 steps): 14 s on 16 vCPUs (AMD EPYC).", "r²SCAN single point with band energies (7 atoms, 400 k-points, bands at 335 k-points): 14 s on 16 vCPUs (AMD EPYC).", "r²SCAN single point with density of states (7 atoms, 200 k-points, 1,600-point k-mesh for the density of states): 23 s on 4 vCPUs (AMD EPYC).", "r²SCAN+SOC single point with density of states (7 atoms, 200 k-points, 1,600-point k-mesh for the density of states): 27 s on 16 vCPUs (AMD EPYC).", "Together these used 43 vCPU-minutes."]}}